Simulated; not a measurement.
{"formula": "NdVO4", "space_group": "I4_1/amd", "property": "the optical frequencies, with the atoms that move in each", "method": {"name": "lattice dynamics at Γ, starting from the crystal as relaxed in PBE+D3", "program": "our DFT code", "run_in": "PBE+D3", "as_run": ["Our DFT code calculated the vibrations at Γ by perturbation theory in PBE+D3, for the relaxed crystal."], "in_general": "The harmonic frequencies at the zone centre of the primitive cell are calculated in the ground state's own method and magnetic order, for a metal or an insulator. They leave out the longitudinal shift, anharmonicity and the rest of the zone, so they can't show that a crystal is stable. Against 15 or more crystals' measurements, r²SCAN's and HSE06's highest frequency was typically 2 or 3% off, more if soft. Our DFT code gives the force constants, or VASP the forces on displaced atoms, from which our own scripts take them. The scripts impose the crystal's symmetry and the acoustic sum rule, and find the modes.", "caveats": ["Our PAW files hold the 4f electrons of Nd in the core, as those of a trivalent ion, so its 4f moments and levels are left out unless a method treats that shell by name."]}, "notes": ["Our DFT code calculated the vibrations at Γ by perturbation theory in PBE+D3, for the relaxed crystal."], "structure": {"origin_choice": 2, "cell": {"a": 7.368, "c": 6.443}, "sites": [["Nd", "4a", 0, 0.75, 0.125], ["V", "4b", 0, 0.25, 0.375], ["O", "16h", 0, 0.0699, 0.2058]], "relaxed_in": "PBE+D3", "starting_structure": "a measured one from the Crystallography Open Database"}, "values": {"lowest_optical_vibration_at_Γ_in_cm⁻¹": 77, "highest_vibration_at_Γ_without_the_longitudinal_shift_in_cm⁻¹": 876}, "notes_on_the_results": {"notes": ["Optical vibrations at Γ in cm⁻¹, each with the element that has the largest share of its kinetic energy: 77 (100% O), 113 (×2, 57% Nd), 125 (87% Nd), 152 (×2, 59% O), 154 (100% O), 164 (×2, 39% O), 219 (46% O), 239 (×2, 62% O), 241 (51% O), 257 (100% O), 259 (×2, 91% O), 297 (×2, 78% O), 328 (100% O), 369 (×2, 89% O), 374 (100% O), 437 (68% O), 442 (100% O), 464 (77% O), 769 (×2, 67% O), 794 (62% O), 800 (66% O), 807 (×2, 69% O), 864 (100% O), 876 (100% O). In a polar crystal these are the transverse frequencies.", "Each element's frequency in cm⁻¹, if one of its atoms moved in every primitive cell, all in step, with the other atoms held, as a root mean square over sites and directions: Nd 143, V 500 and O 480. The root mean square of all the frequencies at Γ, with the three acoustic ones as zero, is 446 cm⁻¹."]}, "run_times": {"this_calculation": ["Our DFT code, PBE+D3 DFPT Γ-point phonons with their ground state (12 atoms, 5×5×5 k-mesh): 46 s on 16 vCPUs (Intel Xeon)."]}}